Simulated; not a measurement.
{"formula": "Mn2RuRh", "space_group": "P4/mmm", "property": "plasma frequency and Fermi velocity", "method": {"name": "r²SCAN", "program": "The DFT code and BoltzTraP2 26.3.1", "known_error": "In our tests on 28 metals, its plasma frequencies missed the measured ones by 13% in the median and were mostly too high, most of all in the magnets Fe and FeSn, at 1.7 and 2.6 times the measured."}, "notes": ["BoltzTraP2 interpolated the bands from 354 irreducible k-points. The sums over the Fermi surface are at 300 K, without spin–orbit coupling. The plasma frequency is Drude's, unscreened. All electrons are taken to have one mean free path λ, which isn't calculated. Correlations that make electrons heavier are left out.", "These are the figures of the magnetic order that is given, and can change much with that order.", "The remaining notes are on the crystal's structure and ground state.", "r²SCAN can give a metal moments that are too large, or that the real one lacks, and can choose the wrong order.", "r²SCAN's large moments on Mn made several metals' volumes over 5% too large in our tests."], "values": {"plasma_frequency_eV": 4.4, "rms_fermi_velocity_1e5_m_per_s": 4.16, "resistivity_times_mean_free_path_1e-16_ohm_m2": 12.2, "lowest_plasma_frequency_eV": 4.16, "highest_plasma_frequency_eV": 4.85, "resistivity_times_mean_free_path_along_best_axis_1e-16_ohm_m2": 10.2, "resistivity_times_mean_free_path_along_worst_axis_1e-16_ohm_m2": 13.6, "spin_polarisation_of_current_percent": 27}, "structure": {"cell": {"a": 3.013, "c": 6.009}, "sites": [["Mn", "2g", 0, 0, 0.2495], ["Ru", "1c", 0.5, 0.5, 0], ["Rh", "1d", 0.5, 0.5, 0.5]], "relaxed_in": "r²SCAN", "starting_structure": "a calculated one from the Alexandria database"}, "ground_state": {"method": "r²SCAN", "program": "dft", "energy_above_hull_meV_per_atom": 27, "magnetic_order": "ferromagnetic"}, "notes_on_the_results": {"notes": ["The plasma frequency is 4.16 eV in the ab plane and 4.85 along c, with a root mean square of 4.40.", "The resistivity times λ is 13.6 × 10⁻¹⁶ Ω m² in the ab plane and 10.2 along c, with a harmonic mean of 12.2.", "The mean plasma frequency is 3.51 eV for the majority spin and 2.66 eV for the minority spin, which add in squares. In these sums the two spins have 0.51 and 0.08 states per eV and atom, with root-mean-square velocities of 3.56 and 6.86 × 10⁵ m/s. With one relaxation time, the current's spin polarisation is 27%, in favour of the majority spin."]}, "run_times": {"this_property": ["r²SCAN single point with band energies, 3 runs (4 atoms, 3,872 k-points, spin-polarised): from 10 s (bands at 135 k-points) to 14 s (bands at 320 k-points) on 16 vCPUs (AMD EPYC), summing to 38 s.", "BoltzTraP2, band interpolation and Boltzmann transport, 2 runs (4 atoms, 12 bands): 13 s (135 irreducible k-points) and 18 s (354 irreducible k-points) on 4 vCPUs (Intel Xeon).", "Together these used 12 vCPU-minutes."]}}